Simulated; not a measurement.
{"formula": "Y2VMoSi2C", "space_group": "Cm", "property": "optical response and colour of a metal", "method": {"name": "r²SCAN", "program": "dft", "known_error": "In our tests on 21 metals, its reflectance near 633 nm missed the measured one by 4 percentage points in the median, but by 19 to 28 in copper, TiN and AuAl₂, and in an earlier test by 38 in VN."}, "notes": ["The spectrum is that of independent particles, without local fields or spin–orbit coupling. The free electrons' damping isn't calculated, but taken as 0.1 eV. The transitions between bands are smeared by 0.1 eV, and their lifetimes, which would smooth peaks and dips, are left out.", "A reflectance is a flat surface's at normal incidence, and the colour is that of its mirror reflection in daylight. They and ε are means over polarisations. The film is free-standing and has that mean ε, and the sunlight is AM1.5G. The sphere is far smaller than the wavelength, and a value for a range is a mean over photon energy.", "The lowest plasmon is taken as the first energy at which ε₁ rises through zero with an ε₂ under 2, or under 5 if that zero is sharp. The strongest peak of energy loss can lie far higher. Over 8 eV ε₁ often grazes zero, so the plasmon can be many eV wide, and another zero could have counted. Its energy hasn't been tested against measurement."], "structure": {"cell": {"a": 10.912, "b": 3.79, "c": 7.108, "beta": 125.11}, "sites": [["Y", "2a", 0, 0, 0], ["Y", "2a", 0.1444, 0, 0.5844], ["V", "2a", 0.3664, 0, 0.216], ["Mo", "2a", 0.78, 0, 0.3739], ["Si", "2a", 0.4402, 0, 0.6294], ["Si", "2a", 0.7079, 0, 0.9599], ["C", "2a", 0.5672, 0, 0.2901]], "relaxed_in": "r²SCAN", "starting_structure": "a calculated one from the Open Quantum Materials Database"}, "values": {"unscreened_plasma_energy_of_free_electrons_eV": 2.48, "least_unscreened_plasma_energy_over_polarisations_eV": 2.26, "polarisation_of_plasmon_and_onset": "in the direction in which the crystal conducts best", "lowest_plasmon_eV": 17.01, "interband_onset_eV": null, "reflectance_percent": {"450 nm": 46, "550 nm": 49, "633 nm": 52, "650 nm": 51}, "permittivity_at_633_nm": {"ε1": 5.5, "ε2": 22}, "interband_ε2": {"0.5 eV": 34, "0.75 eV": 30, "1 eV": 24, "1.25 eV": 24, "1.5 eV": 21, "2 eV": 21, "3 eV": 13, "5 eV": 9.0}, "colour_CIELAB": {"L*": 76, "a*": 1, "b*": 3, "C*": 3}, "sunlight_absorbed_by_an_opaque_piece_percent": 50, "daylight_through_a_10_nm_film_percent": 24, "width_of_hyperbolic_range_eV": 0.0, "absorption_of_a_small_sphere_in_water_um2_per_um3": {"400 to 700 nm": 14, "700 to 1350 nm": 4.7}, "mean_interband_ε2_from_800_to_2500_nm": 26}, "ground_state": {"method": "r²SCAN", "program": "dft", "energy_above_hull_meV_per_atom": 18, "magnetic_order": "none"}, "notes_on_the_results": {"notes": ["The free electrons' plasma energy is 2.48 eV (2.6 at 7° from c, 2.6 along b and 2.3 nearly perpendicular to the bc plane). The plasmon is given for light polarised in the direction in which the crystal conducts best. That polarisation's ε₁ first rises through zero at 0.36 eV, but with an ε₂ of 35 that is too damped to count as a plasmon. The lowest zero that is sharp, or has little loss, is the plasmon at 17.01 eV.", "Up to 8 eV, the mean ε₂ of the transitions between bands has a local peak of 34 at 0.6 eV. For light polarised in the direction in which the crystal conducts best, the ε₂ of the transitions between bands is already over 1 at 0.3 eV, the lowest energy that is looked at, so no onset is given. A clear window, in which it stays under 1 just above the plasmon, is looked for only where the plasmon lies under 5 eV.", "At 633 nm, depending on the polarisation, the reflectance runs from 50 to 53%, a contrast of 3 points.", "The absorption of a small sphere of it in water has no strong, clear peak between 0.5 and 5 eV, but rises to 54 μm² per μm³ by 5 eV. The sphere's plasmon needs ε₁ near −3.5 and a small ε₂.", "From 4.77 eV to 5.93 eV, ε₁ is negative for one polarisation and positive for another, and that is the widest of several such stretches. But to count as hyperbolic it has to be larger in size than ε₂ in both, and no such range is 0.05 eV wide. Within that stretch it comes nearest at 5.25 eV, where ε is −1.2 + 8.2i along b and 1.5 + 10i at 62° from a."]}, "run_times": {"this_property": ["r²SCAN single point with independent-particle optics (7 atoms, 480 k-points, 240-point k-mesh for the optics, 88 bands, k·p interpolation between the k-points): 1.8 min on 4 vCPUs (AMD EPYC)."]}}